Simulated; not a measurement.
{"formula": "Mn2CoB2", "space_group": "P4/mbm", "property": "plasma frequency and Fermi velocity", "method": {"name": "r²SCAN", "program": "The DFT code and BoltzTraP2 26.3.1", "known_error": "In our tests on 28 metals, its plasma frequencies missed the measured ones by 13% in the median and were mostly too high, most of all in the magnets Fe and FeSn, at 1.7 and 2.6 times the measured."}, "notes": ["BoltzTraP2 interpolated the bands from 216 irreducible k-points. The sums over the Fermi surface are at 300 K, without spin–orbit coupling. The plasma frequency is Drude's, unscreened. All electrons are taken to have one mean free path λ, which isn't calculated. Correlations that make electrons heavier are left out.", "These are the figures of the magnetic order that is given, and can change much with that order.", "The remaining notes are on the crystal's structure and ground state.", "r²SCAN puts the magnetic metals Cr, Fe and Co too low in energy beside many of their compounds, so one that has been made can seem unstable, most of all where that element is among its competing phases.", "r²SCAN can give a metal moments that are too large, or that the real one lacks, and can choose the wrong order."], "structure": {"cell": {"a": 5.497, "c": 3.005}, "sites": [["Mn", "4g", 0.1749, 0.6749, 0], ["Co", "2b", 0, 0, 0.5], ["B", "4h", 0.3848, 0.8848, 0.5]], "relaxed_in": "r²SCAN", "starting_structure": "a calculated one from the Alexandria database"}, "values": {"plasma_frequency_eV": 3.19, "rms_fermi_velocity_1e5_m_per_s": 3.2, "resistivity_times_mean_free_path_1e-16_ohm_m2": 17.2, "lowest_plasma_frequency_eV": 3.14, "highest_plasma_frequency_eV": 3.21, "resistivity_times_mean_free_path_along_best_axis_1e-16_ohm_m2": 16.9, "resistivity_times_mean_free_path_along_worst_axis_1e-16_ohm_m2": 17.9, "spin_polarisation_of_current_percent": 49}, "ground_state": {"method": "r²SCAN", "program": "dft", "energy_above_hull_meV_per_atom": 9, "magnetic_order": "ferromagnetic"}, "notes_on_the_results": {"notes": ["The plasma frequency is 3.21 eV in the ab plane and 3.14 along c, with a root mean square of 3.19.", "The resistivity times λ is 16.9 × 10⁻¹⁶ Ω m² in the ab plane and 17.9 along c, with a harmonic mean of 17.2.", "The mean plasma frequency is 2.75 eV for the majority spin and 1.61 eV for the minority spin, which add in squares. In these sums the two spins have 0.26 and 0.09 states per eV and atom, with root-mean-square velocities of 3.20 and 3.22 × 10⁵ m/s. With one relaxation time, the current's spin polarisation is 49%, in favour of the majority spin."]}, "run_times": {"this_property": ["r²SCAN single point with band energies, 3 runs (10 atoms, 980 k-points, spin-polarised): from 13 s (bands at 90 k-points) to 18 s (bands at 320 k-points) on 16 vCPUs (AMD EPYC), summing to 44 s.", "BoltzTraP2, band interpolation and Boltzmann transport, 2 runs (10 atoms): 5 s (11 bands, 90 irreducible k-points) and 6 s (12 bands, 216 irreducible k-points) on 4 vCPUs (AMD EPYC).", "Together these used 12 vCPU-minutes."]}}